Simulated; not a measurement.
{"formula": "Co2O(PO4)", "space_group": "C2/c", "property": "lattice thermal conductivity", "of": {"temperature_K": 300}, "method": {"name": "the phonons' Boltzmann equation with three-phonon, four-phonon and isotope scattering but none by spins, and wave-like tunnelling between branches, on forces from r²SCAN+U", "program": "The DFT code, phono3py 4.13 and FourPhonon 1.3, with our own scripts for the force constants", "known_error": "In our test of r²SCAN near 300 K on 44 crystals that are bonded in three dimensions, it lay typically 13% above single crystals' measured values and 50% above polycrystals', and one in ten was off by a factor of 2. None of those was a metal or a magnet, or held hydrogen."}, "notes": ["The crystal is taken as perfectly ordered, and any mixing of its elements on one kind of site, as in a solid solution, would usually lower the conductivity, and greatly if their masses differ widely.", "The conductivity is a mean over directions, for the perfect lattice as it is at 0 K, whether or not that survives to this temperature.", "The force constants were fitted to the forces in 86 randomly displaced supercells, with Born charges found by perturbation theory with PBEsol+U, on the crystal as relaxed in that, with a U of 3.32 eV on Co.", "The forces are those of the antiferromagnetic state that was calculated, at 0 K. Heat that the spins carry is left out, and so is their scattering of phonons. That scattering would lower the lattice's part, above all where the spins are disordered. In our test at 300 K, MnF₂, MnO and MnTe, and NiO and Fe₂O₃ with a U, came out at 0.7 to 1.4 times their measured conductivities, but Cr₂O₃ at 3.4 times.", "The strongest bonds set the cubic forces' share, which says little of a loosely held atom.", "The carriers' medians are weighted by the heat that each mode carries, and that of the free path needn't be the product of the other two. These medians follow whichever modes still carry the heat, so more scattering can raise them.", "Branches are counted from the lowest at each wavevector.", "The phonons' mesh has 350 wavevectors, and a listed mode's share of the heat is that of all its equivalent wavevectors together. The modes nearest Γ also stand for the longer waves that the mesh misses, so their shares, and those of the lowest frequencies, depend on the mesh.", "Tunnelling between branches is in the conductivity, and is left out of the shares of the heat and of the medians.", "An element's sites are numbered in the order in which the structure lists them.", "The heat capacity and the diffusivity too are the vibrations' alone.", "Wavevectors q are in the reciprocal axes of the conventional cell.", "The remaining notes are on the crystal's structure and ground state.", "In our tests on oxides, the gap in r²SCAN with a U missed measured ones by 0.5 eV on average, and was about as often too wide as too narrow.", "r²SCAN+U can choose the wrong magnetic order, or give one to a crystal that really has none."], "values": {"conductivity_W_per_m_K": 6.5, "conductivity_by_axis_W_per_m_K": {"a": 7.8, "b": 7.1, "c": 6.1}, "principal_conductivities_W_per_m_K": [4.4, 7.1, 8.0], "isotopically_pure_conductivity_W_per_m_K": 6.5, "conductivity_in_100_nm_grains_W_per_m_K": 4.8, "conductivity_by_axis_within_one_100_nm_grain_W_per_m_K": {"a": 5.8, "b": 5.3, "c": 4.4}, "frequency_below_which_heat_is_carried_in_100_nm_grains_cm-1": {"50%": 111, "90%": 261}, "percent_of_heat_by_the_lowest_three_branches_in_100_nm_grains": 55, "lattice_thermal_diffusivity_mm2_per_s": 2.4, "isochoric_heat_capacity_MJ_per_m3_K": 2.66, "heat_carriers": {"median_free_path_nm": 19, "median_speed_km_per_s": 3.5, "median_lifetime_ps": 5.7, "percent_of_heat_capacity_that_carries_half_the_heat": 1.3}, "frequency_below_which_heat_is_carried_cm-1": {"50%": 85, "90%": 224}, "percent_of_heat_by_frequency_cm-1": {"0 to 50": 19, "50 to 100": 40, "100 to 150": 17, "150 to 200": 11, "200 to 250": 5, "250 to 300": 3, "300 to 350": 2, "over 350": 4}, "percent_of_heat_by_branch": {"1": 18, "2": 30, "3": 17, "4": 5, "5": 3, "6": 3, "7 to 48": 24}, "modes_that_carry_the_most_heat": [{"branch": 2, "at": "q = (1/5, 0, −1/7)", "equivalent_wavevectors": 2, "frequency_cm-1": 42, "speed_km_per_s": 4.5, "lifetime_ps": 64, "percent_of_heat": 5.6}, {"branch": 2, "at": "q = (0, 1/5, 0)", "equivalent_wavevectors": 2, "frequency_cm-1": 39, "speed_km_per_s": 4.4, "lifetime_ps": 53, "percent_of_heat": 4.4}, {"branch": 3, "at": "q = (1/5, 0, −1/7)", "equivalent_wavevectors": 2, "frequency_cm-1": 73, "speed_km_per_s": 7.6, "lifetime_ps": 12, "percent_of_heat": 2.9}, {"branch": 3, "at": "q = (0, 0, 1/7)", "equivalent_wavevectors": 2, "frequency_cm-1": 55, "speed_km_per_s": 6.7, "lifetime_ps": 18, "percent_of_heat": 2.9}, {"branch": 3, "at": "q = (0, 1/5, 0)", "equivalent_wavevectors": 2, "frequency_cm-1": 67, "speed_km_per_s": 7.3, "lifetime_ps": 9.6, "percent_of_heat": 2.3}, {"branch": 2, "at": "q = (0, 1/5, 1/7)", "equivalent_wavevectors": 4, "frequency_cm-1": 52, "speed_km_per_s": 4.3, "lifetime_ps": 16, "percent_of_heat": 2.0}, {"branch": 3, "at": "q = (0, 1/5, 1/7)", "equivalent_wavevectors": 4, "frequency_cm-1": 85, "speed_km_per_s": 6.4, "lifetime_ps": 6.1, "percent_of_heat": 1.7}, {"branch": 1, "at": "q = (0, 1/5, 1/7)", "equivalent_wavevectors": 4, "frequency_cm-1": 46, "speed_km_per_s": 3.7, "lifetime_ps": 17, "percent_of_heat": 1.7}], "heat_capacity_weighted_anharmonic_linewidth_percent_of_frequency": 2.0, "cubic_forces_at_classical_thermal_displacements_percent_of_harmonic": 14, "four_phonon_percent_of_heat_carrying_phonons_scattering": 11, "tunnelling_percent_of_conductivity": 8}, "structure": {"cell": {"a": 7.55, "b": 7.575, "c": 6.999, "beta": 120.05}, "sites": [["Co", "4a", 0, 0, 0], ["Co", "4c", 0.25, 0.25, 0], ["P", "4e", 0, 0.381, 0.25], ["O", "4e", 0, 0.9049, 0.25], ["O", "8f", 0.0322, 0.2614, 0.0927], ["O", "8f", 0.1878, 0.4978, 0.8664]], "relaxed_in": "r²SCAN+U (U = 2.3 eV on Co)", "starting_structure": "a calculated one from the Materials Project"}, "ground_state": {"method": "r²SCAN+U", "program": "dft", "energy_above_hull_meV_per_atom": 20, "magnetic_order": "antiferromagnetic", "kind_of_order_is_decided_in_this_method": false}, "notes_on_the_results": {"notes": ["The direction of the lowest principal value lies 14° from the normal to a and b.", "The conductivity would be 14% higher without four-phonon scattering, and unchanged in the relaxation-time approximation.", "Our own correction for the longest sound waves, which phono3py's mesh samples poorly, gives 15% of the conductivity.", "The grains' walls are taken to scatter every phonon. The conductivity in grains includes 0.54 W/(m K) of tunnelling, which was calculated again with the walls' scattering added to the modes' widths. The values by axis within one grain include tunnelling.", "Tunnelling isn't calculated again for the mean values without four-phonon scattering and with one isotope of each element, but is held at 0.54 W/(m K).", "By the fitted force constants, the lowest optical mode at Γ is 112 cm⁻¹, with 95% of its kinetic energy on O (48% on O2 and 44% on O3); and the lowest mode of the waves that double the cell, at q = (0, 0, 1/2), is 84 cm⁻¹, with 44% of its kinetic energy on O (24% on O2 and 19% on O3), 43% on Co (22% on Co1 and 20% on Co2) and 14% on P. A mode can be low because its atoms are heavy, so these shares needn't show which atom is held most loosely.", "A separate calculation of its harmonic spectrum, by frozen waves, found no imaginary mode at its own wavevectors."]}, "run_times": {"this_property": ["Drawing of randomly displaced supercells: 2 s on 4 vCPUs (Intel Xeon).", "r²SCAN+U single point, 90 runs (spin-polarised): from 19 s (48 atoms, 12 k-points) to 2.3 min (80 atoms, 12 k-points) on 16 vCPUs, summing to 73 min.", "PBEsol+U single point, 4 runs (16 atoms, spin-polarised): from 7 s (32 k-points, light settings) to 20 s (60 k-points) on 4 vCPUs (AMD EPYC), summing to 51 s.", "PBEsol+U single point, 2 runs (16 atoms, spin-polarised): 16 s (256 k-points) and 19 s (243 k-points) on 16 vCPUs (AMD EPYC).", "PBEsol+U search for the lowest filling of the orbitals, 2 runs (16 atoms, 18 k-points, spin-polarised, light settings): 10 to 13 s each on 4 vCPUs (AMD EPYC).", "PBEsol+U relaxation (16 atoms, 128 k-points, spin-polarised, 6 steps): 20 s on 16 vCPUs (AMD EPYC).", "PBEsol+U single point with band energies, 2 runs (16 atoms, 243 k-points, spin-polarised): 18 s (bands at 69 k-points) and 29 s (bands at 388 k-points) on 16 vCPUs (AMD EPYC).", "PBEsol+U DFPT permittivity and Born charges with their ground state (16 atoms, 243 k-points, further k-points of its own for the field's response, spin-polarised): 6.1 min on 16 vCPUs (AMD EPYC).", "phono3py and FourPhonon, phonon Boltzmann transport with three-phonon scattering and randomly sampled four-phonon processes, after a fit of force constants to given forces (16 atoms, 350 three-phonon q-points): 5.5 min on 16 vCPUs (AMD EPYC).", "Together these used 23 vCPU-hours."]}}